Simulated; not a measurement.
{"formula": "BaAl4Se7", "space_group": "Pc", "property": "the band gap in LAK, TASK, mTASK or HLE17, semilocal stand-ins for a hybrid", "method": {"name": "a meta-GGA made for gaps, starting from the crystal as relaxed in r²SCAN+rVV10", "program": "VASP 6.6.1", "settings": {"functional": "TASK"}, "run_in": "TASK", "in_general": "Each meta-GGA is self-consistent on the ground state's structure and magnetic order, without spin–orbit coupling. Against measured gaps, our mean signed errors for s–p semiconductors and for insulators over 4.5 eV were: TASK +0.1 and −0.5 eV, mTASK +0.4 and +0.5, LAK −0.2 and −2.4, HLE17 −0.3 and −1.7, and r²SCAN −0.6 and −2.5. All were low for oxides with empty d shells, and TASK averaged −0.7 in oxides and fluorides. VASP gives the levels, and our own scripts find the band edges. Any check in GPAW calls Libxc through a wrapper of our own for LAK and HLE17, and makes some of its PAW files afresh."}, "structure": {"cell": {"a": 7.652, "b": 6.523, "c": 14.704, "beta": 121.17}, "sites": [["Ba", "2a", 0, 0.1444, 0], ["Al", "2a", 0.0739, 0.3452, 0.3184], ["Al", "2a", 0.3296, 0.1345, 0.8209], ["Al", "2a", 0.559, 0.338, 0.3051], ["Al", "2a", 0.5652, 0.4882, 0.0445], ["Se", "2a", 0.0025, -0.0003, 0.2673], ["Se", "2a", 0.2393, 0.394, 0.5025], ["Se", "2a", 0.2402, 0.4791, 0.739], ["Se", "2a", 0.4703, 0.0125, 0.2253], ["Se", "2a", 0.5596, 0.1358, 0.0061], ["Se", "2a", 0.7481, 0.4745, 0.7401], ["Se", "2a", 0.7788, 0.3522, 0.4913]], "relaxed_in": "r²SCAN+rVV10", "starting_structure": "a measured one from the Crystallography Open Database"}, "values": {"band_gap_in_TASK_in_eV": 3.87, "excess_of_the_least_direct_gap_over_the_band_gap_in_TASK_in_eV": 0}, "notes_on_the_results": {"notes": ["Band gap in TASK, by VASP, on the structure that r²SCAN+rVV10 gave: 3.87 eV, direct, at the zone-boundary point k = (0, 0.5, 0). Here k is in the reciprocal axes of the conventional cell.", "Band gap in r²SCAN+rVV10 itself, by our DFT code in the ground state: 2.89 eV, direct, at the zone-boundary point k = (0, 0.5, 0)."]}, "run_times": {"this_calculation": ["VASP, TASK ground state and band-edge search (24 atoms, 18 k-points): 8.4 min on 16 vCPUs (AMD EPYC)."]}}